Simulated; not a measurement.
{"formula": "Zr3NiC", "space_group": "Cmcm", "property": "optical response and colour of a metal", "method": {"name": "r²SCAN", "program": "dft", "known_error": "In our tests on 21 metals, its reflectance near 633 nm missed the measured one by 4 percentage points in the median, but by 19 to 28 in copper, TiN and AuAl₂, and in an earlier test by 38 in VN."}, "notes": ["The spectrum is that of independent particles, without local fields or spin–orbit coupling. The free electrons' damping isn't calculated, but taken as 0.1 eV. The transitions between bands are smeared by 0.1 eV, and their lifetimes, which would smooth peaks and dips, are left out.", "A reflectance is a flat surface's at normal incidence, and the colour is that of its mirror reflection in daylight. They and ε are means over polarisations. The film is free-standing and has that mean ε, and the sunlight is AM1.5G. The sphere is far smaller than the wavelength, and a value for a range is a mean over photon energy.", "The lowest plasmon is taken as the first energy at which ε₁ rises through zero with an ε₂ under 2, or under 5 if that zero is sharp. The strongest peak of energy loss can lie far higher. Over 8 eV ε₁ often grazes zero, so the plasmon can be many eV wide, and another zero could have counted. Its energy hasn't been tested against measurement."], "values": {"unscreened_plasma_energy_of_free_electrons_eV": 2.82, "least_unscreened_plasma_energy_over_polarisations_eV": 2.29, "polarisation_of_plasmon_and_onset": "along a", "lowest_plasmon_eV": 17.32, "interband_onset_eV": null, "reflectance_percent": {"450 nm": 40, "550 nm": 51, "633 nm": 59, "650 nm": 59}, "permittivity_at_633_nm": {"ε1": -4.9, "ε2": 20}, "interband_ε2": {"0.5 eV": 59, "0.75 eV": 44, "1 eV": 34, "1.25 eV": 32, "1.5 eV": 29, "2 eV": 18, "3 eV": 11, "5 eV": 9.6}, "plasmonic_quality_−ε1/ε2_at_633_nm": 0.25, "colour_CIELAB": {"L*": 77, "a*": 3, "b*": 11, "C*": 12}, "sunlight_absorbed_by_an_opaque_piece_percent": 44, "daylight_through_a_10_nm_film_percent": 31, "width_of_hyperbolic_range_eV": 0.0, "absorption_of_a_small_sphere_in_water_um2_per_um3": {"400 to 700 nm": 18, "700 to 1350 nm": 4.7}, "mean_interband_ε2_from_800_to_2500_nm": 38}, "structure": {"cell": {"a": 3.326, "b": 11.308, "c": 8.907}, "sites": [["Zr", "4c", 0, 0.0681, 0.25], ["Zr", "8f", 0, 0.3693, 0.0651], ["Ni", "4c", 0, 0.7502, 0.25], ["C", "4a", 0, 0, 0]], "relaxed_in": "r²SCAN", "starting_structure": "a calculated one, made by putting other elements into a structure from the Materials Project or the Crystallography Open Database and relaxing it with the learned potential PET-OMat"}, "ground_state": {"method": "r²SCAN", "program": "dft", "energy_above_hull_meV_per_atom": 24, "magnetic_order": "none"}, "notes_on_the_results": {"notes": ["The free electrons' plasma energy is 2.82 eV (3.4 along a, 2.3 along b and 2.7 along c). The plasmon is given for light polarised along a, where the crystal conducts best. That polarisation's ε₁ first rises through zero at 2.88 eV, but with an ε₂ of 13 that is too damped to count as a plasmon. The lowest zero that is sharp, or has little loss, is the plasmon at 17.32 eV.", "For light polarised along a, the ε₂ of the transitions between bands is already over 1 at 0.3 eV, the lowest energy that is looked at, so no onset is given. A clear window, in which it stays under 1 just above the plasmon, is looked for only where the plasmon lies under 5 eV.", "At 633 nm, depending on the polarisation, it reflects 56% along a, 60% along b and 60% along c, a contrast of 4 points.", "The absorption of a small sphere of it in water has no strong, clear peak between 0.5 and 5 eV, but rises to 50 μm² per μm³ by 5 eV. The sphere's plasmon needs ε₁ near −3.5 and a small ε₂.", "From 4.41 eV to 6.02 eV, ε₁ is negative for one polarisation and positive for another, and that is the widest of several such stretches. But to count as hyperbolic it has to be larger in size than ε₂ in both, and no such range is 0.05 eV wide. Within that stretch it comes nearest at 4.72 eV, where ε is 0.52 + 10i along a, 0.91 + 10i along b and −0.70 + 9.1i along c."]}, "run_times": {"this_property": ["r²SCAN single point with independent-particle optics (10 atoms, 432 k-points, 216-point k-mesh for the optics, 152 bands, k·p interpolation between the k-points): 2.1 min on 4 vCPUs (AMD EPYC)."]}}